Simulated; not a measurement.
{"formula": "ZrRh6Ge3P", "space_group": "P-6m2", "property": "optical response and colour of a metal", "method": {"name": "r²SCAN", "program": "dft", "known_error": "In our tests on 21 metals, its reflectance near 633 nm missed the measured one by 4 percentage points in the median, but by 19 to 28 in copper, TiN and AuAl₂, and in an earlier test by 38 in VN."}, "notes": ["The spectrum is that of independent particles, without local fields or spin–orbit coupling. The free electrons' damping isn't calculated, but taken as 0.1 eV. The transitions between bands are smeared by 0.1 eV, and their lifetimes, which would smooth peaks and dips, are left out.", "A reflectance is a flat surface's at normal incidence, and the colour is that of its mirror reflection in daylight. They and ε are means over polarisations. The film is free-standing and has that mean ε, and the sunlight is AM1.5G. The sphere is far smaller than the wavelength, and a value for a range is a mean over photon energy.", "The lowest plasmon is taken as the first energy at which ε₁ rises through zero with an ε₂ under 2, or under 5 if that zero is sharp. The strongest peak of energy loss can lie far higher. Over 8 eV ε₁ often grazes zero, so the plasmon can be many eV wide, and another zero could have counted. Its energy hasn't been tested against measurement."], "values": {"unscreened_plasma_energy_of_free_electrons_eV": 3.05, "polarisation_of_plasmon_and_onset": "none, as they are those of the mean ε", "lowest_plasmon_eV": 21.05, "interband_onset_eV": null, "reflectance_percent": {"450 nm": 51, "550 nm": 54, "633 nm": 52, "650 nm": 52}, "permittivity_at_633_nm": {"ε1": 8.6, "ε2": 22}, "interband_ε2": {"0.5 eV": 24, "0.75 eV": 24, "1 eV": 20, "1.25 eV": 26, "1.5 eV": 27, "2 eV": 22, "3 eV": 16, "5 eV": 10}, "colour_CIELAB": {"L*": 78, "a*": -3, "b*": 2, "C*": 3}, "sunlight_absorbed_by_an_opaque_piece_percent": 47, "daylight_through_a_10_nm_film_percent": 18, "width_of_hyperbolic_range_eV": 0.0, "absorption_of_a_small_sphere_in_water_um2_per_um3": {"400 to 700 nm": 12, "700 to 1350 nm": 3.9}, "mean_interband_ε2_from_800_to_2500_nm": 24}, "structure": {"cell": {"a": 7.023, "c": 3.788}, "sites": [["Zr", "1a", 0, 0, 0], ["Rh", "3j", 0.527, 0.473, 0], ["Rh", "3k", 0.1996, 0.8004, 0.5], ["Ge", "3k", 0.8056, 0.1944, 0.5], ["P", "1c", "1/3", "2/3", 0]], "relaxed_in": "r²SCAN", "starting_structure": "a calculated one, made by putting other elements into a structure from the Materials Project or the Crystallography Open Database and relaxing it with the learned potential PET-OMat"}, "ground_state": {"method": "r²SCAN", "program": "dft", "energy_above_hull_meV_per_atom": 32, "magnetic_order": "none"}, "notes_on_the_results": {"notes": ["The free electrons' plasma energy is 3.05 eV (3.0 across c and 3.1 along c). The mean ε₁ first rises through zero at 0.62 eV, but with an ε₂ of 26 that is too damped to count as a plasmon. The lowest zero that is sharp, or has little loss, is the plasmon at 21.05 eV.", "Up to 8 eV, the mean ε₂ of the transitions between bands has a local peak of 29 at 1.4 eV. It is already over 1 at 0.3 eV, the lowest energy that is looked at, so no onset is given. A clear window, in which it stays under 1 just above the plasmon, is looked for only where the plasmon lies under 5 eV.", "The absorption of a small sphere of it in water has no strong, clear peak between 0.5 and 5 eV, but rises to 47 μm² per μm³ by 5 eV. The sphere's plasmon needs ε₁ near −3.5 and a small ε₂.", "From 4.80 eV to 5.38 eV, ε₁ is negative for one polarisation and positive for another, and that is the widest of several such stretches. But to count as hyperbolic it has to be larger in size than ε₂ in both, and no such range is 0.05 eV wide. Within that stretch it comes nearest at 5.20 eV, where ε is 0.75 + 9.4i across c and −0.75 + 9.1i along c."]}, "run_times": {"this_property": ["r²SCAN single point with independent-particle optics (11 atoms, 432 k-points, 168 bands, k·p interpolation between the k-points): 2.5 min on 4 vCPUs (AMD EPYC)."]}}